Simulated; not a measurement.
{"material": "amorphous Ta₇₁Hf₂₉ oxide", "nominal_atomic_percent": {"Hf": 8.64, "O": 70.19, "Ta": 21.16}, "how_its_cells_were_made": "The learned potential PET-MAD-S 1.6 cooled 6 melts of about 104 atoms (starting temperature 4200 to 4500 K) at 92 to 99 K/ps, with its pressure corrected to DFT's, to 45% of their starting temperature, and then to 300 K in a few ps. VASP, in r²SCAN+rVV10 without spin, then relaxed each glass's atoms and volume at 0 K. Springs kept the hot anions from pairing. So fast a quench leaves more disorder than a real glass has, and the composition may really crystallise or unmix.", "cells": 6, "density": {"method": "The volume that VASP's r²SCAN+rVV10 gave after the learned potential's quench.", "known_error": "It was 4% from the measured density (root mean square) in 45 oxide glasses and dense films.", "g_per_cm3": 8.05}, "thermal_conductivity": {"method": "Calculated by the harmonic theory of Allen and Feldman, in r²SCAN+rVV10 without spin, by our plane-wave PAW DFT code. That relaxed each cell's atoms again at its volume, to 0.003 eV/Å, and found its force constants by perturbation theory, at 500 eV and Γ. They were interpolated to 4×4×4 wavevectors, with the long-ranged forces of the Born charges. A mode's diffusivity sums its couplings to the others by the heat flux, and we gave that sum's delta function a Gaussian's standard deviation of 1 to 1.1 meV, which is four spacings of the lower half of the modes. The modes have Bose–Einstein statistics, and the structure is frozen at every temperature. Anharmonicity, the long free paths of sound waves, any electrons' heat and a film's interfaces are left out.", "known_error": "It usually reads low, and it failed its check on films. For about 55 bulk oxide glasses at room temperature, it gave a median 0.8 of the measured value, and 0.65 to 1.1 for eight in ten. About a quarter of those were measured as diffusivities, which we multiplied by our own heat capacities. For 19 oxide and nitride films the median was 0.8 too, but that range was 0.5 to 1.6, and it predicted the changes between one laboratory's films no better than assuming none. In–Zn and In–Ga–Zn oxides read 0.45 to 0.75, and no oxide of Hf or Zr could be checked. Other temperatures are nearly unchecked, and the cold values can be much lower still, as Si₃N₄'s was at 100 K.", "numerical_tests": "In tests on three to fourteen oxide cells each, other k-points, a higher cutoff or HSE06 moved the value at 300 K by under 2%. Twice the atoms moved Al₂O₃'s by 2%, and SiO₂'s by −1 ± 8%. VASP's force constants, with our own sum, agreed within 3% in two cells.", "cautions": ["Some of these results are doubtful; see the notes after them."], "at_300_k_w_per_m_k": 0.708, "its_standard_error_over_the_cells": 0.01, "by_cell_at_300_k_w_per_m_k": {"1": 0.697, "2": 0.752, "3": 0.742, "4": 0.685, "5": 0.704, "6": 0.667}, "thermal_diffusivity_at_300_k_mm2_per_s": 0.309, "by_temperature_w_per_m_k": {"100 K": 0.364, "150 K": 0.49, "200 K": 0.585, "250 K": 0.655, "300 K": 0.708, "400 K": 0.777, "500 K": 0.817, "600 K": 0.842}, "notes_on_the_results": {"cautions": ["In cell 6, some interpolated modes away from Γ are imaginary, and are left out."]}}, "minimum_thermal_conductivity": {"method": "Cahill and Pohl's formula, for comparison, with the speeds of sound from Voigt's averages of VASP's r²SCAN+rVV10 elastic constants. For those a learned potential proposed how the ions follow a strain.", "known_error": "For about 75 oxides and nitrides, the value at 300 K was a median 1.0 times the measured one, and 0.7 to 1.6 for eight in ten. Such cells' Young's moduli average about a fifth under the measured ones, so the speeds are probably a tenth low.", "longitudinal_and_transverse_speeds_km_per_s": [4.13, 2.27], "at_300_k_w_per_m_k": 0.79, "at_high_temperature_w_per_m_k": 0.85}, "thermodynamics": {"method": "Our harmonic sums over the same r²SCAN+rVV10 modes of our DFT code, at constant volume.", "known_error": "They weren't checked against measurements. They leave out anharmonicity, expansion, the glass transition and the configurational entropy.", "heat_capacity_j_per_g_k": {"100 K": 0.123, "150 K": 0.181, "200 K": 0.225, "250 K": 0.259, "300 K": 0.285, "400 K": 0.318, "500 K": 0.338, "600 K": 0.351}, "vibrational_entropy_at_300_k_j_per_k_and_mole_of_atoms": 20.3, "zero_point_energy_mev_per_atom": 70.9}, "vibrations": {"method": "Our sums over the same harmonic r²SCAN+rVV10 modes and Allen–Feldman diffusivities of our DFT code, with the cells pooled. A participation ratio is 1 where all atoms share a mode's energy equally.", "known_error": "They weren't checked against measurements. In four cells of various glasses, VASP's wavenumbers agreed within about 5 cm⁻¹ (root mean square). So small a cell describes the lowest band poorly, and overstates a localised mode's participation ratio.", "columns": ["per cent of the modes", "their mean diffusivity in mm²/s", "per cent of the conductivity at 300 K", "their mean participation ratio at Γ", "per cent of the infrared intensity at Γ, by the Born charges of every cell"], "by_wavenumber_per_cm": {"0 to 100": [11.0, 0.504, 23.9, 0.25, 0.8], "100 to 200": [18.2, 0.322, 24.6, 0.33, 4.4], "200 to 300": [15.9, 0.266, 16.4, 0.37, 13.3], "300 to 400": [13.3, 0.282, 13.1, 0.34, 16.9], "400 to 500": [12.4, 0.226, 8.5, 0.27, 14.2], "500 to 600": [8.2, 0.216, 4.5, 0.19, 15.9], "600 to 700": [8.4, 0.256, 4.4, 0.21, 19.0], "700 to 800": [4.4, 0.3, 2.2, 0.21, 9.1], "800 to 900": [4.6, 0.314, 1.9, 0.2, 4.0], "900 to 1000": [3.3, 0.152, 0.5, 0.12, 2.4], "1000 to 1100": [0.2, 0.015, 0.0, 0.06, 0.0]}}, "dielectric_response": {"method": "Perturbation theory in r²SCAN+rVV10 by our DFT code, on a shifted 2×2×2 mesh, with the ions' part from the harmonic modes at Γ. One soft mode can dominate that part in a cell, so these are medians over every cell.", "known_error": "These weren't themselves checked against measurements. In 356 oxide cells both constants were a median 2% above those of a method in VASP, whose static constant erred by about 25% against measured oxides. That one was 1.6 to 1.8 times too high for five of nine films with much La or Zr, and only 0.4 to 0.6 of the four highest measured constants, those of Nb₂O₅, SrTa₂O₆, LaLuO₃ and a bismuth borate.", "electronic_dielectric_constant": 4.31, "static_dielectric_constant": 20.2, "mean_born_charges_e": {"Hf": 5.28, "O": -2.49, "Ta": 6.11}}, "run_times": ["r²SCAN+rVV10 relaxation, perturbation theory with a field and Allen–Feldman sums in our DFT code, 6 runs (104 atoms): 718 to 861 s each on 16 vCPUs (AMD EPYC)."]}